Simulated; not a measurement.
{"formula": "CoAs3", "space_group": "Im-3", "property": "an insulator's quasiparticle gap, with spin–orbit coupling", "method": {"name": "G₀W₀ with spin–orbit coupling, starting from the crystal as relaxed in r²SCAN", "program": "dft", "run_in": "G₀W₀ with spin–orbit coupling", "as_run": ["G₀W₀ from r²SCAN, by the DFT code, on the structure that r²SCAN relaxed in the DFT code, with the screening's full dependence on frequency and without phonons. Each band edge is then moved as spin–orbit coupling moves it in r²SCAN."], "by_quantity": ["band gap, least direct gap: G₀W₀ from r²SCAN, plus r²SCAN's shift by spin–orbit coupling"], "in_general": "One step of many-body perturbation theory corrects the band edges, usually r²SCAN's. With elements beyond Ni, each then moves as spin–orbit coupling moves it in r²SCAN. Excitons and phonons are left out. On 23 heavy-atom crystals it missed measured gaps by 0.2 eV on average and 0.9 at worst, mostly too wide. Beyond those, CsF's was 0.8 too narrow. Those tests extrapolated the basis, where this calculation takes the DFT code's correction for it, and their errors needn't hold where compact d or f levels form a band edge. The DFT code calculates the quasiparticle levels, and r²SCAN's with and without the coupling. Our own scripts extrapolate the first in k-points, apply the DFT code's correction for the incomplete basis, interpolate them onto the crystal's denser bands, and add the coupling's effect.", "caveats": ["No parameter was fitted to measurement, but r²SCAN is G₀W₀'s usual start here because it came nearest to measured gaps in tests, which may have included this crystal."]}, "notes": ["G₀W₀ from r²SCAN, by the DFT code, on the structure that r²SCAN relaxed in the DFT code, with the screening's full dependence on frequency and without phonons. Each band edge is then moved as spin–orbit coupling moves it in r²SCAN."], "caution": "Some of these results are doubtful; see the notes after them.", "values": {"band_gap_by_G₀W₀_plus_r²SCAN's_shift_by_spin–orbit_coupling_in_eV": 0.33, "least_direct_gap_by_G₀W₀_plus_r²SCAN's_shift_by_spin–orbit_coupling_in_eV": 0.33, "excess_of_the_least_direct_gap_over_the_band_gap_by_G₀W₀_plus_r²SCAN's_shift_by_spin–orbit_coupling_in_eV": 0}, "structure": {"cell": {"a": 8.201}, "sites": [["Co", "8c", 0.25, 0.25, 0.25], ["As", "24g", 0, 0.1507, 0.3418]], "relaxed_in": "r²SCAN", "starting_structure": "a measured one from the Crystallography Open Database"}, "notes_on_the_results": {"notes": ["Band gap in G₀W₀, with spin–orbit coupling: 0.33 eV, direct, at Γ. Other k-points, in another valley or along a flat band, lie so near an edge in energy that whether the gap is direct is too close to tell. Without the coupling the band gap is 0.34 eV. The steps and the error that follow are of that gap.", "In r²SCAN, G₀W₀'s two edge states lie 0.18 eV apart. With bare exact exchange in place of r²SCAN's exchange and correlation they would lie 4.2 eV apart, so screening takes back 3.8 eV. The quasiparticles' weights Z are 0.74 at the top and 0.68 at the bottom.", "Convergence: 64 k-points, with the screening and the empty bands cut off at 100 eV, give an unconverged 1.02 eV between the final edge states. Extrapolating the mesh, from 27 and 64 points, changes that by +0.02 eV. The DFT code's own correction for the incomplete basis, taken from two further runs on that finer mesh, one without it and one with it and with the program's own choice of bands and screening cutoff, changes those states' separation by −0.70 eV. The numerical error is about ±0.28 eV, mostly from the basis. That error's share from the basis isn't measured for this crystal, but is taken as 40% of the correction, and at least 0.25 eV.", "So narrow a gap in r²SCAN screens too strongly, and one step of GW from it is unreliable. The compact d levels of Co converge very slowly with the basis in GW, so where they form a band edge, the gap rests on the DFT code's correction for that basis, and may be off by a few tenths of an eV. But its accuracy isn't established for Co, where the error may be larger. If the gap lies between d levels of Co, it is among the least sure in GW, and two starts can differ by over 0.5 eV. With the coupling, r²SCAN's least direct gap is 0.17 eV. Its bands are taken not to be inverted, since the states on the gap's two sides don't exchange their weights on the elements."], "on_the_method": {"caveats": ["So narrow a gap in r²SCAN screens too strongly, and one step of GW from it is unreliable. The compact d levels of Co converge very slowly with the basis in GW, so where they form a band edge, the gap rests on the DFT code's correction for that basis, and may be off by a few tenths of an eV. But its accuracy isn't established for Co, where the error may be larger.", "The numerical error is about ±0.28 eV, mostly from the basis. That error's share from the basis isn't measured for this crystal, but is taken as 40% of the correction, and at least 0.25 eV."], "uncertainty_of_the_calculation": {"band gap": "0.28 eV"}}}, "run_times": {"this_calculation": ["G₀W₀@r²SCAN quasiparticle energies with their ground state, 2 runs (16 atoms, 750 bands, 100 eV screening cutoff): 2.0 min (3×3×3 k-mesh) and 6.7 min (4×4×4 k-mesh) on 16 vCPUs.", "G₀W₀@r²SCAN quasiparticle energies without the basis correction, with their ground state (16 atoms, 4×4×4 k-mesh, 750 bands, 100 eV screening cutoff): 31 s on 16 vCPUs (Intel Xeon).", "G₀W₀@r²SCAN quasiparticle energies with the basis correction, with their ground state (16 atoms, 4×4×4 k-mesh, 519 bands, 100 eV screening cutoff): 34 s on 16 vCPUs (Intel Xeon).", "r²SCAN single point with band energies, 2 runs (16 atoms): 8 s (5×5×5 k-mesh, bands at 3 k-points) and 11 s (4×4×4 k-mesh, bands at 9 k-points) on 4 vCPUs (AMD EPYC).", "r²SCAN+SOC single point with band energies, 2 runs (16 atoms, 4×4×4 k-mesh): 44 s (bands at 9 k-points) and 2.5 min (with a search for the band edges over many further k-points) on 16 vCPUs (AMD EPYC).", "Together these used 3.5 vCPU-hours."]}}